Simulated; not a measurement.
{"material": "amorphous SiO₂/largely crystalline HfO₂ with an oxide layer of 75% U and 25% Yb", "family": "dipole layers between amorphous silica and largely crystalline hafnia", "design": {"dopant": "U", "codopant": "Yb", "share": 25}, "added_cations_1e14_per_cm2": {"U": 5.44, "Yb": 1.81}, "method": "Learned potentials made this structure. NEP89 quenched the two films, and PET-MAD relaxed them, and then, with every mass set to 25 u, melted the middle of the stack at 5000 K, held it at 3200 K for 4.5 ps, cooled it to 1400 K in 9 ps and then to 100 K, and relaxed it. r²SCAN in VASP at 420 eV (PAW, Γ point, dipole correction) then relaxed it for up to 12 steps, towards 0.12 eV/Å. Atoms tagged 0 stayed where the potentials put them, and those tagged 2 moved as one body. A threshold shift is the vacuum step of a blank, which is the same stack with a layer of HfO₂, less this stack's. The learned potential is poor for open 4f shells, so it melted Lu in place of Yb, and only the DFT relaxation tells the two apart. There Yb is trivalent, with its 4f electrons held in the core, so their levels are left out of the gap. Our DFT code has no PAW file of Eu, Gd or Yb with 4f in the core, so VASP calculated these cells. The undoped ones are our DFT code's.", "check_against_measurements": "This method missed its check: for six elements, differences between mean shifts were 0.32 V off, where 0.25 was allowed and predicting no change gives 0.44. That supports a large change's direction, and not its size. The other quantities are unchecked. No measured shift was compared for U. No measured shift was compared for Yb.", "limits": "There is no silicon channel, gate metal or fixed charge, and the layer was put at the interface by hand. The potentials have no explicit long-range electrostatics. PET-MAD's energies favour large dipoles more than r²SCAN's do, so it probably exaggerates differences between layers. The slab's free faces can set its gap. The melt's height is fixed by an assumed volume for each oxide, which the added thickness mostly repeats.", "note": "This is one small glass. Its step scatters from glass to glass by 0.6 to 1.2 V, depending on the layer, so only the mean of many is a prediction. A state's shares are of its weight inside VASP's PAW spheres, and another division would give other shares.", "zero_of_the_shifts": "The blank only adds HfO₂ to HfO₂, which should shift nothing, yet its vacuum step lies 0.26 ± 0.05 V from that of the stack with no layer, for an unknown cause. So the zero of these shifts is unsure by about that much, and those from the blank were mostly more negative than the measured ones. This layer's mean shift is negative from the blank and positive from the stack with no layer, so the calculation doesn't show which way it moves a threshold.", "threshold_shift_of_all_cells_V": {"mean": -0.079, "standard_error": 0.065, "cells": 127, "mean_from_the_stack_with_no_layer": 0.186}, "r2SCAN": {"vacuum_step_hafnia_less_silica_eV": -1.469, "slab_gap_eV": 1.532, "highest_filled_state_shares": {"O": 0.92, "Si": 0.0, "Hf": 0.08, "Yb": 0.0, "U": 0.0}, "lowest_empty_state_shares": {"O": 0.04, "Si": 0.0, "Hf": 0.0, "Yb": 0.0, "U": 0.95}, "threshold_shift_V": -0.032, "largest_force_left_eV_per_angstrom": 0.246, "dopants": {"U": {"effective_coordination_number": 4.73, "oxygen_bond_angstrom": 2.039, "share_of_its_oxygens_on_Si": 0.25, "share_of_its_oxygens_on_Hf": 0.42}, "Yb": {"effective_coordination_number": 5.45, "oxygen_bond_angstrom": 2.192, "share_of_its_oxygens_on_Si": 0.5, "share_of_its_oxygens_on_Hf": 0.5}}, "Si_O_Si_bridges": 40, "oxygens_on_one_Si": 16, "O_O_bonds": 0}, "structure_from_the_learned_potentials": {"cell_angstrom": [10.5, 10.5, 30.0], "elements": "O Si O O O O Si O O O Si O O O Si O O Si O Si O Si O O O Si O Si Si O Si Si O O O O Si O O O O O Si O O O O O Si Si Si Si O O O O O O O O Si O O Si Si Si O O Si O Si O O Hf O Hf Hf Hf Hf O Hf O Hf Hf O O Hf O Hf O Hf O Hf O O Hf O O O Hf O Hf O O O O O O O O O O Hf O O O O O O O O O O O Hf Hf Hf O Hf O O Hf O O O O Hf O Hf O Hf O O O O O Yb U O O O U O O O O U U O O O O O O U O O Yb O U O O O", "tags": "01010000100110100100010101110100001000111101111011010101101111101001001111221122122112121211222211111221222112212122211112221221111212111222212111111111111111111111111111111", "positions_angstrom": [[2.121, 7.28, 5.128], [6.491, 8.577, 9.854], [10.264, 1.556, 7.862], [3.418, 3.349, 10.917], [2.691, 8.242, 7.617], [8.355, 8.876, 6.682], [4.831, 10.38, 6.011], [0.05, 10.174, 5.902], [7.626, 5.327, 9.423], [6.27, 8.581, 8.25], [0.687, 0.964, 6.639], [3.584, 9.082, 11.369], [1.24, 2.461, 9.914], [10.127, 7.461, 5.499], [2.024, 6.338, 11.071], [0.096, 8.623, 7.914], [5.405, 4.219, 6.277], [4.299, 4.466, 11.684], [1.073, 3.748, 7.467], [0.381, 2.865, 8.622], [3.674, 9.359, 5.433], [9.028, 4.905, 10.108], [3.021, 3.514, 5.604], [7.98, 6.521, 12.306], [0.8, 4.905, 5.144], [3.405, 9.745, 19.084], [0.258, 9.142, 17.922], [9.916, 0.98, 14.73], [0.868, 6.426, 5.711], [9.68, 6.402, 10.342], [1.425, 3.586, 5.892], [3.498, 0.993, 8.234], [4.831, 1.484, 5.537], [4.603, 10.494, 7.604], [8.029, 8.505, 10.375], [6.742, 6.724, 6.52], [9.913, 8.779, 6.452], [4.023, 2.496, 7.836], [3.461, 0.676, 9.791], [1.268, 4.89, 11.001], [6.466, 1.098, 13.983], [5.756, 4.598, 11.013], [6.857, 8.356, 6.764], [6.146, 7.926, 15.943], [4.34, 6.65, 13.807], [9.705, 3.864, 9.11], [5.861, 7.189, 10.4], [1.055, 6.288, 7.33], [6.124, 5.676, 9.869], [8.55, 5.081, 12.905], [1.317, 7.613, 8.22], [9.834, 8.96, 13.633], [0.813, 2.128, 5.489], [1.082, 6.768, 16.801], [2.126, 0.716, 7.381], [0.408, 8.503, 14.746], [1.492, 2.857, 12.651], [6.137, 9.443, 5.768], [9.914, 8.318, 12.165], [1.684, 7.222, 9.748], [4.352, 10.422, 10.913], [8.849, 4.193, 11.549], [4.927, 0.082, 15.684], [5.452, 5.758, 6.891], [8.872, 7.458, 11.292], [3.242, 7.932, 6.099], [4.287, 6.706, 6.284], [5.812, 9.939, 10.402], [4.372, 2.923, 6.293], [5.309, 5.519, 8.497], [1.813, 3.332, 11.168], [3.594, 5.894, 11.269], [2.724, 9.728, 20.545], [7.397, 2.685, 14.983], [2.386, 3.445, 22.851], [4.136, 4.86, 23.337], [2.348, 3.837, 20.531], [9.613, 5.546, 20.431], [4.135, 10.107, 23.351], [5.89, 5.972, 23.057], [4.462, 6.415, 19.224], [9.384, 3.442, 22.855], [0.635, 4.857, 23.337], [10.121, 1.56, 20.306], [2.662, 10.497, 17.853], [2.385, 0.72, 23.055], [9.34, 8.834, 20.744], [4.134, 8.733, 24.822], [9.519, 3.624, 17.81], [7.632, 3.484, 24.81], [1.897, 5.16, 17.595], [6.238, 5.416, 15.929], [9.386, 2.191, 24.439], [2.385, 8.693, 22.867], [4.132, 3.488, 24.808], [0.637, 10.105, 23.351], [0.315, 7.327, 20.871], [6.106, 5.2, 19.072], [8.568, 7.201, 19.638], [9.133, 10.435, 17.37], [3.883, 5.727, 17.339], [7.638, 4.857, 23.341], [0.635, 6.291, 24.868], [7.569, 9.772, 21.249], [4.136, 1.048, 24.867], [5.883, 3.447, 22.853], [5.883, 8.695, 22.867], [0.723, 4.73, 21.302], [5.972, 7.8, 18.581], [0.636, 1.047, 24.869], [0.638, 3.486, 24.808], [0.087, 5.165, 18.724], [2.386, 7.438, 24.446], [7.743, 4.978, 21.262], [7.641, 6.291, 24.871], [9.385, 0.714, 23.06], [5.888, 0.72, 23.057], [0.229, 10.212, 21.221], [1.832, 7.209, 12.441], [3.086, 8.202, 15.62], [1.423, 2.083, 20.522], [9.387, 5.97, 23.053], [9.384, 8.691, 22.866], [4.136, 6.292, 24.866], [6.208, 3.905, 20.625], [7.634, 10.105, 23.353], [5.886, 2.195, 24.438], [7.166, 0.266, 17.661], [2.329, 7.803, 20.885], [10.325, 1.688, 18.237], [9.192, 3.364, 19.833], [2.386, 2.196, 24.437], [2.58, 3.379, 18.529], [2.384, 5.972, 23.052], [3.131, 8.142, 18.708], [2.876, 10.175, 13.739], [6.744, 0.228, 19.586], [7.636, 1.046, 24.872], [9.387, 7.438, 24.446], [0.636, 8.733, 24.822], [5.888, 7.44, 24.448], [4.263, 4.35, 21.04], [7.631, 8.732, 24.824], [4.163, 7.159, 21.031], [0.396, 0.536, 15.975], [8.271, 8.819, 14.153], [0.79, 3.964, 14.275], [1.57, 8.685, 16.607], [8.468, 0.657, 15.491], [4.506, 1.017, 12.132], [5.366, 2.931, 15.39], [6.61, 9.611, 15.121], [9.906, 5.331, 13.719], [0.676, 3.704, 16.593], [2.64, 4.819, 15.291], [7.481, 4.235, 13.787], [3.431, 8.33, 13.319], [4.279, 1.453, 14.122], [2.478, 5.788, 19.573], [10.091, 0.076, 13.426], [6.608, 2.085, 20.11], [8.963, 10.455, 19.423], [4.376, 3.996, 13.245], [4.885, 10.268, 19.315], [4.555, 5.06, 15.293], [8.62, 5.615, 17.164], [9.665, 2.536, 14.463], [1.836, 1.835, 17.215], [5.352, 9.14, 13.544], [7.377, 6.892, 17.672], [7.962, 3.024, 16.83], [8.423, 8.59, 16.968], [2.782, 2.023, 15.24]]}, "structure_after_r2SCAN": {"cell_angstrom": [10.5, 10.5, 30.0], "elements": "O Si O O O O Si O O O Si O O O Si O O Si O Si O Si O O O Si O Si Si O Si Si O O O O Si O O O O O Si O O O O O Si Si Si Si O O O O O O O O Si O O Si Si Si O O Si O Si O O Hf O Hf Hf Hf Hf O Hf O Hf Hf O O Hf O Hf O Hf O Hf O O Hf O O O Hf O Hf O O O O O O O O O O Hf O O O O O O O O O O O Hf Hf Hf O Hf O O Hf O O O O Hf O Hf O Hf O O O O O Yb U O O O U O O O O U U O O O O O O U O O Yb O U O O O", "tags": "01010000100110100100010101110100001000111101111011010101101111101001001111221122122112121211222211111221222112212122211112221221111212111222212111111111111111111111111111111", "positions_angstrom": [[2.121, 7.28, 5.128], [6.431, 8.583, 9.852], [10.264, 1.556, 7.862], [3.386, 3.486, 10.877], [2.691, 8.242, 7.617], [8.355, 8.876, 6.682], [4.831, 10.38, 6.011], [0.05, 10.174, 5.902], [7.601, 5.335, 9.474], [6.27, 8.581, 8.25], [0.687, 0.964, 6.639], [3.411, 9.191, 11.383], [1.217, 2.486, 9.947], [10.127, 7.461, 5.499], [1.887, 6.36, 11.107], [0.096, 8.623, 7.914], [5.405, 4.219, 6.277], [4.204, 4.601, 11.717], [1.073, 3.748, 7.467], [0.381, 2.865, 8.622], [3.674, 9.359, 5.433], [8.999, 4.891, 10.159], [3.021, 3.514, 5.604], [7.812, 6.474, 12.302], [0.8, 4.905, 5.144], [3.04, 9.888, 19.068], [-0.104, 9.293, 17.992], [9.655, 1.054, 14.756], [0.868, 6.426, 5.711], [9.644, 6.395, 10.461], [1.425, 3.586, 5.892], [3.498, 0.993, 8.234], [4.831, 1.484, 5.537], [4.603, 10.494, 7.604], [7.961, 8.483, 10.39], [6.742, 6.724, 6.52], [9.913, 8.779, 6.452], [4.023, 2.496, 7.836], [3.444, 0.735, 9.798], [1.194, 4.877, 11.183], [6.18, 1.108, 14.148], [5.671, 4.692, 11.078], [6.857, 8.356, 6.764], [5.69, 8.264, 16.118], [4.116, 6.74, 14.004], [9.727, 3.888, 9.155], [5.776, 7.206, 10.389], [1.055, 6.288, 7.33], [6.091, 5.695, 9.881], [8.405, 5.06, 12.931], [1.317, 7.613, 8.22], [9.35, 9.041, 13.739], [0.813, 2.128, 5.489], [0.795, 6.968, 16.884], [2.126, 0.716, 7.381], [-0.167, 8.612, 14.958], [1.618, 2.771, 12.704], [6.137, 9.443, 5.768], [9.645, 8.312, 12.348], [1.605, 7.191, 9.756], [4.296, 10.487, 10.939], [8.769, 4.164, 11.592], [4.35, 0.326, 15.608], [5.452, 5.758, 6.891], [8.743, 7.435, 11.353], [3.242, 7.932, 6.099], [4.287, 6.706, 6.284], [5.728, 9.915, 10.453], [4.372, 2.923, 6.293], [5.309, 5.519, 8.497], [1.81, 3.328, 11.2], [3.477, 6.04, 11.359], [2.309, 9.896, 20.501], [7.099, 2.775, 15.014], [1.998, 3.666, 22.793], [3.749, 5.08, 23.279], [1.962, 4.062, 20.512], [9.242, 5.72, 20.368], [3.748, 10.327, 23.292], [5.503, 6.192, 22.998], [4.094, 6.548, 19.31], [8.997, 3.662, 22.797], [0.248, 5.078, 23.279], [9.717, 1.759, 20.266], [2.308, 10.641, 17.83], [1.998, 0.94, 22.996], [8.956, 9.032, 20.715], [3.747, 8.953, 24.764], [9.183, 3.806, 17.777], [7.244, 3.705, 24.752], [1.594, 5.305, 17.569], [6.005, 5.664, 15.953], [8.999, 2.411, 24.381], [1.998, 8.914, 22.809], [3.745, 3.708, 24.75], [0.249, 10.326, 23.292], [-0.085, 7.531, 20.827], [5.788, 5.39, 19.066], [8.171, 7.378, 19.631], [8.804, 10.538, 17.389], [3.613, 5.86, 17.373], [7.25, 5.078, 23.282], [0.248, 6.512, 24.81], [7.18, 9.978, 21.195], [3.749, 1.269, 24.809], [5.496, 3.668, 22.795], [5.496, 8.915, 22.809], [0.34, 4.954, 21.268], [5.592, 7.962, 18.713], [0.249, 1.268, 24.811], [0.251, 3.706, 24.75], [-0.186, 5.271, 18.725], [1.999, 7.659, 24.388], [7.378, 5.143, 21.215], [7.254, 6.512, 24.812], [8.998, 0.935, 23.001], [5.5, 0.94, 22.998], [-0.18, 10.428, 21.16], [1.638, 7.31, 12.436], [2.626, 8.421, 15.432], [0.996, 2.329, 20.458], [9.0, 6.19, 22.994], [8.997, 8.911, 22.807], [3.748, 6.513, 24.808], [5.859, 4.056, 20.598], [7.247, 10.325, 23.294], [5.499, 2.416, 24.379], [6.76, 0.318, 17.546], [1.921, 7.981, 20.868], [9.947, 1.834, 18.2], [8.789, 3.546, 19.766], [1.999, 2.416, 24.378], [2.278, 3.568, 18.523], [1.997, 6.192, 22.994], [2.799, 8.287, 18.682], [2.553, 10.503, 13.647], [6.36, 0.387, 19.525], [7.249, 1.267, 24.814], [9.0, 7.658, 24.388], [0.249, 8.953, 24.764], [5.5, 7.661, 24.39], [3.91, 4.58, 20.929], [7.244, 8.952, 24.766], [3.748, 7.353, 21.063], [0.146, 0.597, 15.997], [7.78, 8.989, 14.197], [0.669, 3.951, 14.302], [1.172, 8.868, 16.593], [8.212, 0.813, 15.547], [4.424, 1.093, 12.148], [5.083, 3.104, 15.376], [6.188, 9.887, 15.287], [9.743, 5.324, 13.772], [0.359, 3.854, 16.592], [2.329, 4.996, 15.382], [7.282, 4.26, 13.783], [3.196, 8.399, 13.265], [3.722, 1.602, 14.032], [2.107, 5.976, 19.555], [9.742, 0.118, 13.469], [6.229, 2.247, 20.024], [8.535, 10.655, 19.375], [4.122, 4.155, 13.278], [4.501, 10.456, 19.315], [4.298, 5.163, 15.375], [8.26, 5.715, 17.372], [9.497, 2.608, 14.453], [1.486, 2.009, 17.289], [4.946, 9.192, 13.565], [6.975, 7.041, 17.752], [7.626, 3.173, 16.817], [8.063, 8.662, 17.03], [2.362, 2.296, 15.296]]}, "run_times": ["melt and quench of 2 cells with the learned potential PET-MAD, 64 runs (173 atoms): 2,969 to 5,810 s each on 4 vCPUs (AMD EPYC, Intel Xeon).", "r²SCAN relaxation in VASP, 127 runs (173 atoms): 1,730 to 6,597 s each on 16 vCPUs (AMD EPYC, Intel Xeon).", "HSE06 single point in VASP, 4 runs (173 atoms): 1,782 to 3,195 s each on 16 vCPUs (AMD EPYC, Intel Xeon).", "r²SCAN relaxation in VASP, with no result as it passed its time limit: 24,004 s on 16 vCPUs (Intel Xeon)."]}